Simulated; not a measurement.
{"formula": "Fe5Ni3", "space_group": "Fmmm", "property": "magnetic moments under pressure", "method": {"name": "r²SCAN, from cells of slightly less and more volume with the shape and atoms relaxed, at 0 K", "program": "dft", "known_error": "In our tests of r²SCAN on three strongly magnetic metals, the net moment's fall with pressure was within 12% of the measured one in two of them, but three times too small in YFe₂, and in 29 crystals whose d ln m/d ln V was 1 or more, another meta-GGA found no magnetic order in half, and typically differed by a factor of two in the rest."}, "notes": ["The remaining notes are on the crystal's structure and ground state.", "r²SCAN puts the magnetic metals Cr, Fe and Co too low in energy beside many of their compounds, so one that has been made can seem unstable, most of all where that element is among its competing phases.", "r²SCAN can give a metal moments that are too large, or that the real one lacks, and can choose the wrong order."], "caution": "Some of these results are doubtful; see the notes after them.", "structure": {"cell": {"a": 4.97, "b": 7.279, "c": 10.084}, "sites": [["Fe", "4a", 0, 0, 0], ["Fe", "16j", 0.25, 0.25, 0.1262], ["Ni", "4b", 0, 0, 0.5], ["Ni", "8i", 0, 0, 0.2527]], "relaxed_in": "r²SCAN", "starting_structure": "a calculated one from the Alexandria database"}, "values": {"log_moment_slope_with_log_volume": 0.56, "hydrostatic_bulk_modulus_GPa": 182}, "ground_state": {"method": "r²SCAN", "program": "dft", "energy_above_hull_meV_per_atom": 54, "magnetic_order": "ferromagnetic"}, "notes_on_the_results": {"notes": ["With 2% less and more volume (steps of 0.02 in ln V), and the shape and atoms relaxed, in the same magnetic order, the pressure changes by +3.80 and −3.46 GPa, which is a bulk modulus of 182 GPa. Each 1% of volume changes a by 0.28%, b by 0.36% and c by 0.36%.", "The integral of the spin density's size, which is 2.28 μB per atom, changes by −1.12% when squeezed and by +1.13% when stretched, so d ln m/d ln V is 0.56. The net moment changes by −0.161 and +0.162 μB per formula unit.", "In this method a strain lowers the structure's energy, so it is mechanically unstable, and these results are for it with its symmetry kept.", "The remaining notes are on the crystal's structure and ground state.", "Another structure of this formula, one from Alexandria in space group Cmmm, lies 8 meV per atom below the crystal."]}, "run_times": {"this_property": ["r²SCAN relaxation in a fixed cell, 8 runs (8 atoms, 1,024 k-points, spin-polarised, 3 steps): 21 to 36 s each on 16 vCPUs (AMD EPYC), summing to 3.4 min."]}}